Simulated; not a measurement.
{"formula": "Ca4GeN4", "space_group": "P2_1/c", "property": "point defect", "of": {"defect": "interstitial N"}, "method": {"name": "HSE06 supercell at one k-point, with the atoms held where r²SCAN left them after a search in PBEsol, and corrected for its size", "program": "VASP 6.6.1, with our DFT code for the band gap and the permittivities, and pydefect 0.10.1 for the correction"}, "notes": ["Charges from +3 to −3 were calculated, in a supercell of 72 atoms whose images lie 11.0 Å apart. There, at one mean-value k-point, away from Γ, VASP relaxed 24 defect structures with PBEsol, and then, with r²SCAN, the best at each charge that the defect held. A relaxation stops, often at its first step in the second functional, once it is predicted to gain under 4 meV more in the first or 8 meV in the second, and that gain is counted. One that runs out of steps may have up to 50 meV left. The size correction (after Kumagai and Oba) uses a static permittivity of 13.9 to 17.0 by axis.", "Each charge's spin was chosen at a k-point that splits degenerate levels, and in PBEsol unless another came close there, so a higher one may be the true one. Only its likeliest places were calculated, so a lower one may have been missed. Only the nearest neighbours are listed, so longer bonds may be left out.", "The remaining notes are on the crystal's structure and ground state.", "The gap in r²SCAN is typically 20 to 30% too narrow, by our tests."], "caution": "Some of these results are doubtful; see the notes after them.", "values": {"host_band_gap_eV": 2.46, "stable_charges": [3, 2, 1, 0, -1], "further_charges_may_be_stable": true, "transition_levels": [{"charges": "+3/+2", "above_valence_band_eV": 0.25, "below_conduction_band_eV": 2.2}, {"charges": "+2/+1", "above_valence_band_eV": 0.34, "below_conduction_band_eV": 2.11}, {"charges": "+1/0", "above_valence_band_eV": 1.3, "below_conduction_band_eV": 1.16}, {"charges": "0/-1", "above_valence_band_eV": 1.73, "below_conduction_band_eV": 0.72}]}, "structure": {"cell": {"a": 9.232, "b": 6.027, "c": 11.107, "beta": 116.35}, "sites": [["Ca", "4e", 0.0476, 0.0766, 0.3793], ["Ca", "4e", 0.155, 0.0837, 0.1547], ["Ca", "4e", 0.3533, 0.656, 0.2303], ["Ca", "4e", 0.4222, 0.2443, 0.4557], ["Ge", "4e", 0.2304, 0.6405, 0.4473], ["N", "4e", 0.0884, 0.7466, 0.5144], ["N", "4e", 0.1643, 0.0846, 0.8135], ["N", "4e", 0.3024, 0.612, 0.8839], ["N", "4e", 0.4036, 0.5188, 0.6096]], "relaxed_in": "r²SCAN", "starting_structure": "a measured one from the Crystallography Open Database"}, "ground_state": {"method": "r²SCAN", "program": "our DFT code", "energy_above_hull_meV_per_atom": 0, "magnetic_order": "none"}, "notes_on_the_results": {"notes": ["VASP then ran HSE06 on five of the defect's structures and on the perfect cell, with the atoms held. Those are the states that were stable in r²SCAN or might become so, and the hybrid hasn't tested any other charge. The valence-band top is the perfect cell's highest level, moved by r²SCAN's step from its k-point to the true top, and the gap of 2.5 eV is HSE06's by our DFT code.", "As the Fermi level rises through the gap, the defect's charge goes from +3 to +2, then +1, then 0, then −1. (+3/+2) lies 0.25 eV above the valence-band top and 2.20 eV below the conduction-band bottom. (+2/+1) lies 0.34 eV above the valence-band top and 2.11 eV below the conduction-band bottom. (+1/0) lies 1.30 eV above the valence-band top and 1.16 eV below the conduction-band bottom. (0/−1) lies 1.73 eV above the valence-band top and 0.72 eV below the conduction-band bottom.", "Counting from the valence-band top, the study from r²SCAN's energies, in the same gap, has (+2/+1) at 0.44 eV; (+1/0) at 1.28 eV; (0/−1) at 1.68 eV.", "At a charge of −1, it has 1 N at 1.52 Å. At a charge of 0, with one unpaired electron and 84% of the atoms' spin on two N, it has 1 N at 1.38 Å. At a charge of +1, with two unpaired electrons and 82% of the atoms' spin on two N, it has 1 N at 1.31 Å. At a charge of +2, with one unpaired electron and 85% of the atoms' spin on two N, it has 1 N at 1.23 Å. At a charge of +3, it has 2 N at 1.34 Å, and one N atom has moved 0.8 Å towards it.", "At a charge of +2, HSE06 leaves a force of 2.2 eV/Å, net of any in the perfect cell, on an atom, so that state might gain up to some tenths of an eV by relaxing.", "That near the valence-band top, and at so high a charge, (+3/+2) may not lie in the gap at all, given the error of the correction for the cell's size. The search stops at a charge of +3, though the defect has more electrons to lose. So a level may be missing where the Fermi level is low.", "The charge +2 is stable by only 0.05 eV, which is within this method's error, so it may not be stable at all. In the study in r²SCAN, the last hole at a charge of +3 is bound hardly more deeply, if at all, than one that traps itself in the perfect crystal, which gains 0.27 eV with its self-interaction avoided. So it may belong or pass to the host, and that charge may not be stable. HSE06 often makes so wide a gap too narrow, by a few tenths of an eV or, in the widest, by over 2 eV, so levels may lie further from one edge or both than is given, and one just inside the true gap may be missed."], "on_the_method": {"known_error": "This sort of defect wasn't checked systematically, but donors' levels deeper than 0.1 eV were 0.3 eV from measured ones on average, and anion vacancies' 0.5 eV."}}, "run_times": {"this_property": ["Our DFT code, r²SCAN single point (36 atoms, 16 k-points): 25 s on 4 vCPUs (Intel Xeon 6975P-C).", "Our DFT code, HSE06 single point (36 atoms, 16 k-points): 2.5 min on 32 vCPUs (Intel Xeon).", "Our DFT code, r²SCAN single point with band energies (36 atoms, 50 k-points, bands at 4 k-points): 47 s on 4 vCPUs (Intel Xeon 6975P-C).", "Our DFT code, r²SCAN DFPT Γ-point phonons, permittivity and Born charges with their ground state (36 atoms, 36 k-points, further k-points of its own for the field's response): 10 s on one H100 GPU.", "pydefect, finite-size charge corrections, 32 runs: 2 to 3 s each on 4 vCPUs (AMD EPYC), summing to 80 s.", "Its runs, timed or not, include those on the perfect crystal, and the semilocal search for the defect's structures."]}}